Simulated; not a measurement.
{"formula": "CaSnGeCl6", "space_group": "P4_2nm", "property": "electric field gradients and quadrupole couplings", "method": {"name": "r²SCAN+rVV10", "program": "dft", "known_error": "In our tests on 74 crystals, 83 quadrupole couplings of various elements lay typically 10% from the measured ones, and within 25% four times in five, though small ones can be far off."}, "notes": ["The gradients are for atoms at rest. Vzz is the tensor's principal value of largest size. A coupling is the size of eQVzz/h, for the isotope's tabulated quadrupole moment Q (Stone, IAEA, INDC(NDS)-0833, 2021). A site's number counts its element's sites in the structure's order.", "Spin–orbit coupling is left out, which can move the gradients at and beside Sn. In our tests it moved some heavy elements' by next to nothing, and Bi's in Bi₂Se₃ by over half.", "The remaining notes are on the crystal's structure and ground state.", "The gap of a halide in r²SCAN+rVV10 is typically 25 to 35% too narrow, by our tests."], "caution": "Some of these results are doubtful; see the notes after them.", "values": {"sites": {"Ca": {"Vzz_1e21_V_per_m2": 0.91, "asymmetry": 0.19, "isotope": "43Ca", "quadrupole_coupling_size_MHz": 0.897, "highest_NQR_line_MHz": 0.192}, "Sn": {"Vzz_1e21_V_per_m2": -2.36, "asymmetry": 0.33}, "Ge": {"Vzz_1e21_V_per_m2": -1.31, "asymmetry": 0.08, "isotope": "73Ge", "quadrupole_coupling_size_MHz": 6.2, "highest_NQR_line_MHz": 1.03}, "Cl1": {"Vzz_1e21_V_per_m2": 8.51, "asymmetry": 0.92, "Vzz_axis": "at 17° to its shortest bond (to Ge)", "isotope": "35Cl", "quadrupole_coupling_size_MHz": 16.8, "highest_NQR_line_MHz": 9.52}, "Cl2": {"Vzz_1e21_V_per_m2": -7.71, "asymmetry": 0.21, "Vzz_axis": "at right angles to c", "isotope": "35Cl", "quadrupole_coupling_size_MHz": 15.2, "highest_NQR_line_MHz": 7.67}, "Cl3": {"Vzz_1e21_V_per_m2": 8.69, "asymmetry": 0.97, "isotope": "35Cl", "quadrupole_coupling_size_MHz": 17.2, "highest_NQR_line_MHz": 9.85}}}, "structure": {"cell": {"a": 6.416, "c": 12.395}, "sites": [["Ca", "2a", 0, 0, 0], ["Sn", "2a", 0, 0, 0.333], ["Ge", "2a", 0, 0, 0.6676], ["Cl", "4c", 0.1896, 0.1896, 0.8277], ["Cl", "4c", 0.2012, 0.2012, 0.5069], ["Cl", "4c", 0.2057, 0.2057, 0.162]], "relaxed_in": "r²SCAN+rVV10", "starting_structure": "a calculated one from the Alexandria database"}, "ground_state": {"method": "r²SCAN+rVV10", "program": "dft", "energy_above_hull_meV_per_atom": 69, "magnetic_order": "none"}, "notes_on_the_results": {"notes": ["By Löwdin's projections, Cl1's p orbital along the axis of Vzz holds 1.69 electrons, and the two across it 1.88 each on average; Cl2's p orbital along the axis of Vzz holds 1.93 electrons, and the two across it 1.77 each on average; Cl3's p orbital along the axis of Vzz holds 1.70 electrons, and the two across it 1.88 each on average. These counts move charge from anions to cations, so they compare only between sites with like neighbours, and to about 0.03 electron. In our tests an imbalance of under 0.2 electron followed the gradient poorly.", "Where the asymmetry is near 1, Vzz's sign and axis say little."]}, "run_times": {"this_property": ["r²SCAN+rVV10 single point with electric field gradients (18 atoms, 72 k-points): 62 s on 4 vCPUs (Intel Xeon).", "r²SCAN+rVV10 single point (18 atoms, 72 k-points): 76 s on 4 vCPUs (Intel Xeon).", "Together these used 9.2 vCPU-minutes."]}}